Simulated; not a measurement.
{"formula": "LaSc2Co", "space_group": "C2/m", "property": "altermagnetism and spin splitting", "method": {"name": "r²SCAN", "program": "dft", "known_error": "Its classing of a given order agreed with a second analysis for all 137 antiferromagnets in our tests, so it is as sure as the calculated order and structure."}, "notes": ["These values belong to the calculated collinear order, which may well not be the real one, and another order would have others.", "The remaining notes are on the crystal's structure and ground state.", "r²SCAN puts the magnetic metals Cr, Fe and Co too low in energy beside many of their compounds, so one that has been made can seem unstable, most of all where that element is among its competing phases.", "r²SCAN can give a metal moments that are too large, or that the real one lacks, and can choose the wrong order."], "caution": "The crystal's structure or ground state is in some doubt; see the notes after the results.", "structure": {"cell": {"a": 12.366, "b": 3.428, "c": 9.092, "beta": 92.16}, "sites": [["La", "4i", 0.0689, 0, 0.2663], ["Sc", "4i", 0.3387, 0, 0.4068], ["Sc", "4i", 0.352, 0, 0.0553], ["Co", "4i", 0.2499, 0, 0.7777]], "relaxed_in": "r²SCAN", "starting_structure": "a calculated one from the Alexandria database"}, "values": {"is_altermagnet": false, "largest_spin_moment_within_a_sphere_μB": 1.03}, "ground_state": {"method": "r²SCAN", "program": "dft", "energy_above_hull_meV_per_atom": 106, "magnetic_order": "antiferromagnetic", "kind_of_order_is_decided_in_this_method": false}, "notes_on_the_results": {"notes": ["In the calculated order, spins are parallel out to 3.43 Å, and opposed in all of the Co–Co pairs at 4.39 Å and in none at 5.33 Å. The real crystal's pattern can be another.", "It isn't an altermagnet, since a translation takes one spin's atoms to the other's, which makes the two spins' bands the same at every k-point. None of the orders that were searched is one.", "The remaining notes are on the crystal's structure and ground state.", "The crystal's relaxation began in space group Cmcm with 8 atoms in the primitive cell, and didn't keep that symmetry.", "The magnetic order is undecided, since the lowest states are too close to rank with confidence."]}}